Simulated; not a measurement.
{"formula": "LiBaYS3", "space_group": "Cmcm", "property": "spin–orbit splittings at the band edges", "method": {"name": "r²SCAN with spin–orbit coupling", "program": "dft", "known_error": "In our tests on 11 semiconductors with no atom heavier than tellurium, r²SCAN's split-off energies were typically 5% under the measured ones (in Carrier and Wei, arXiv:cond-mat/0403409), while its gaps are usually too narrow, and its spin splittings have had only one test against measurement (Sakano et al., arXiv:1205.3005)."}, "notes": ["The bands, and so the gap, were made self-consistent with spin–orbit coupling, with no atom moved.", "The crystal has an inversion, which with time reversal keeps every level twofold, so no band's spins are split.", "Coordinates of k are in the reciprocal axes of the conventional cell.", "The remaining notes are on the crystal's structure and ground state.", "The gap in r²SCAN is typically 20 to 30% too narrow, by our tests."], "caution": "Some of these results are doubtful; see the notes after them.", "values": {"r²SCAN_gap_without_the_coupling_eV": 2.25, "r²SCAN_gap_with_the_coupling_eV": 2.22, "valence_top_at": "Γ", "conduction_bottom_at": "zone-boundary point k = (0, 1, 0)", "valence_spin_splitting_meV": 0, "valence_spin_splitting_coefficient_α_eV_Å": 0, "conduction_spin_splitting_meV": 0, "conduction_spin_splitting_coefficient_α_eV_Å": 0}, "structure": {"cell": {"a": 4.094, "b": 13.51, "c": 10.293}, "sites": [["Li", "4c", 0, 0.4708, 0.25], ["Ba", "4c", 0, 0.7448, 0.25], ["Y", "4a", 0, 0, 0], ["S", "4c", 0, 0.066, 0.25], ["S", "8f", 0, 0.3699, 0.0611]], "relaxed_in": "r²SCAN", "starting_structure": "a calculated one, made by putting other elements into a structure from the Materials Project or the Crystallography Open Database and relaxing it with the learned potential PET-OMat"}, "ground_state": {"method": "r²SCAN", "program": "dft", "energy_above_hull_meV_per_atom": 0, "magnetic_order": "none"}, "notes_on_the_results": {"notes": ["Without the coupling, the valence edge at Γ has three levels within 125 meV. With it, the second pair of levels there lies 51 meV lower than the first, and the third 180 meV lower. The closest fit to one threefold level has a split-off energy of 114 meV. That doesn't count as a value, since without the coupling another level lies only 91 meV beyond them, and may be among those pairs.", "Without the coupling, the conduction edge isn't a threefold level that lies clear of the other bands, so it gets no split-off energy."]}, "run_times": {"this_property": ["r²SCAN+SOC single point with band energies (12 atoms, 48 k-points, with a search for the band edges over many further k-points): 10 s on 16 vCPUs (AMD EPYC)."]}}